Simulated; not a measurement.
{"formula": "SrCd2P2", "space_group": "P-3m1", "property": "Bader charges", "method": {"name": "r²SCAN, with Bader's analysis of the density", "program": "our DFT code", "known_error": "In our tests on over 100 crystals, our DFT code's and VASP's mean charges of an element differed by 0.01 e in the median, and by about 0.3 e at most, in perchlorates, where our DFT code's match a calculation with all the electrons."}, "notes": ["A Bader charge is not an oxidation state: in a salt it's usually smaller, and in an alloy it also counts how the atoms share the space.", "Our own script averages the atoms' charges, and gives any maximum of the density on a bond between two like atoms of a non-metal or metalloid to those atoms.", "The remaining notes are on the crystal's structure and ground state.", "The gap in r²SCAN is typically 20 to 30% too narrow, by our tests."], "values": {"mean_charges_e": {"Sr": 1.46, "Cd": 0.56, "P": -1.29}, "mean_basin_volumes_Å3": {"Sr": 19.1, "Cd": 20.8, "P": 29.6}}, "structure": {"cell": {"a": 4.355, "c": 7.301}, "sites": [["Sr", "1a", 0, 0, 0], ["Cd", "2d", "1/3", "2/3", 0.3652], ["P", "2d", "1/3", "2/3", 0.7457]], "relaxed_in": "r²SCAN", "starting_structure": "a calculated one from the Materials Project"}, "ground_state": {"method": "r²SCAN", "program": "our DFT code", "energy_above_hull_meV_per_atom": 0, "magnetic_order": "none"}, "run_times": {"this_property": ["Our DFT code, r²SCAN single point with Bader charges (5 atoms, 375 k-points): 4 s on 4 vCPUs (AMD EPYC)."]}}